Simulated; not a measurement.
{"formula": "RaEuHfZrO6", "space_group": "F-43m", "property": "refractive index and optical absorption", "method": {"name": "r²SCAN by independent particles, moved to HSE06's gap, without excitons, local fields, phonons or spin–orbit coupling", "program": "dft", "known_error": "In our test on PbTe, whose gap spin–orbit coupling nearly closes, this method falsely made it a solar cell of 28% efficiency."}, "notes": ["The onsets share the error of HSE06's gap. In our tests on three rock-salt chalcogenides of divalent europium, HSE06's gap was 1 to 1.5 eV narrower than the measured one, and we have no test on its other compounds.", "The remaining notes are on the crystal's structure and ground state.", "Nearly all the compounds of Ra from which the hull is built are copies of like elements' compounds, so a missing competing phase is likelier than usual.", "r²SCAN can make the volume of a compound of divalent Eu 5% too small.", "r²SCAN puts europium's filled 4f states too high, so the real gap may be much wider than r²SCAN's.", "With spin–orbit coupling a gap in r²SCAN is usually too narrow, so it needn't be nearer the real one than the gap without.", "r²SCAN can choose the wrong magnetic order, or give one to a crystal that really has none."], "caution": "Some of these results are doubtful; see the notes after them.", "structure": {"cell": {"a": 8.364}, "sites": [["Ra", "4a", 0, 0, 0], ["Eu", "4b", 0.5, 0.5, 0.5], ["Hf", "4c", 0.25, 0.25, 0.25], ["Zr", "4d", 0.75, 0.75, 0.75], ["O", "24g", 0.0009, 0.25, 0.25]], "relaxed_in": "r²SCAN", "starting_structure": "a guess, made by putting other elements into another crystal's structure, with its cell estimated from like compounds, by learned potentials and a fit to DFT's volumes"}, "values": {"refractive_index_at_long_wavelengths": 2.01, "electronic_permittivity": 4.06, "refractive_index_at_589_nm": 2.06, "abbe_number": 21, "onset_of_direct_absorption_at_1_per_μm_eV": 2.84, "onset_above_band_gap_eV": 0.03, "onset_of_direct_absorption_at_10_per_μm_eV": 5.38, "direct_absorption_at_589_nm_per_μm": 0, "efficiency_of_an_ideal_solar_cell_0.5_μm_thick_by_direct_absorption_percent": 6.3}, "ground_state": {"method": "r²SCAN", "program": "dft", "energy_above_hull_meV_per_atom": 45, "magnetic_order": "ferromagnetic"}, "notes_on_the_results": {"notes": ["Spin–orbit coupling takes much of r²SCAN's gap, so this spectrum, which lacks it, may be far from the real one.", "Every transition is moved up by 2.04 eV, which makes the least direct gap 2.81 eV, as in HSE06. That is also its band gap.", "The transition across r²SCAN's least direct gap, at Γ, is weak: its Kane energy 2|p|²/m is 0.07 eV, as a mean over polarisations. Several states lie at each end, and the Kane energy is summed over those at one end. No transition at that point up to 3.0 eV higher has a mean Kane energy of 1 eV.", "Up to 10 eV, the mean ε₂, smoothed by 0.1 eV, has peaks of 0.66 at 4.3 eV, 0.72 at 5.4 eV and 6.6 at 9.2 eV.", "Sunlight (AM1.5G) offers 3.1 mA/cm² above the band gap of 2.81 eV, of which a film 500 nm thick on a mirror, with no reflection at its front, absorbs 2.7. With only the radiative loss of a perfect absorber with that gap, a film's efficiency would be 6.3%. That is as uncertain as the absorption near the edge.", "The shift exceeds the gap that it corrects, so the strength of the absorption near the edge is uncertain. Where that absorption is strong, the index is uncertain too, even at long wavelengths. In a magnet one shift for all transitions is crude, and those within an ion's own shell, which colour many such crystals, are missing. r²SCAN misplaces the f levels of Eu, so the transitions from or to them are unreliable.", "Spin–orbit coupling, which is left out, narrows the band gap by an estimated 0.34 eV, and may move the onsets by as much. The Abbe number would be lower, with the edge so near to blue light. A solar cell's efficiency could be far from this one."]}, "run_times": {"this_property": ["HSE06 single point (10 atoms, 4×4×4 k-mesh, spin-polarised): 45 s on 16 vCPUs (Intel Xeon).", "r²SCAN single point with independent-particle optics, 2 runs (10 atoms, 8×8×8 k-mesh, spin-polarised): 2.4 min (1 k-point for the optics, 41 empty bands) and 13 min (59 empty bands, k·p interpolation between the k-points) on 4 vCPUs (Intel Xeon).", "Together these used 74 vCPU-minutes."]}}